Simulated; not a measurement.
{"series": "Ions by the loss of L from Cu(nacnac)L (L neutral), in the gas", "what_changes": "the ligand L", "about": "These values are gathered from the members' own records, and the series may have further members that aren't given here. A pair of members is compared in the methods that have both. The methods disagree on it if two put it in opposite orders, each by more than any stated margin, and it's otherwise too close to tell if one is within that margin. Signs are counted likewise. A percentage is null where the mean size is within the margin. Agreement between methods doesn't show that they're right.", "quantities": [{"quantity": "the threshold at 0 K of dissociative ionisation, in eV", "methods_and_checks": ["A threshold is the least energy that an electron has to bring for the parts at rest, with no barrier or resonance calculated, and a negative one means that the step gives out energy. Single points in PySCF, in a triple-zeta basis with diffuse functions (quadruple zeta for CCSD(T)), on ωB97X-D3(BJ) structures, with a shared spin–orbit shift and, unless the value is vertical, zero-point energy. A member may never have been made. Each ion has the lowest form that any start reached. Other isomers weren't searched for, and may lie lower. The check that follows covers only the members that are marked as within it. On 16 measured thresholds of dissociative ionisation (of halomethanes, three hydrides and three carbonyls), ωB97M-V is off by a mean of 0.25 eV (2.1%), which passes the limit of 3% that was set beforehand, as do its trends."], "members": [{"member": "e⁻ + Cu(nacnac)(C2H4) → Cu(nacnac)⁺ + C2H4 + 2 e⁻ (L = C2H4, ethylene)", "note": "In the reference determinant of B2GP-PLYP-D3(BJ), Cu(nacnac)⁺ is a mixture of spins (⟨S²⟩ is 0.91, against 0.75 for a pure doublet), which makes B2GP-PLYP-D3(BJ) less sure.", "ωB97M-V": 7.93, "PBE0-D3(BJ)": 8.04, "r²SCAN-D4": 8.36, "B2GP-PLYP-D3(BJ)": 8.35}, {"member": "e⁻ + Cu(nacnac)(CO) → Cu(nacnac)⁺ + CO + 2 e⁻ (L = CO, carbonyl)", "note": "In the reference determinant of B2GP-PLYP-D3(BJ), Cu(nacnac)⁺ is a mixture of spins (⟨S²⟩ is 0.91, against 0.75 for a pure doublet), which makes B2GP-PLYP-D3(BJ) less sure.", "ωB97M-V": 7.86, "PBE0-D3(BJ)": 8.07, "r²SCAN-D4": 8.49, "B2GP-PLYP-D3(BJ)": 8.42}, {"member": "e⁻ + Cu(nacnac)(N2) → Cu(nacnac)⁺ + N2 + 2 e⁻ (L = N2, dinitrogen)", "note": "In the reference determinant of B2GP-PLYP-D3(BJ), Cu(nacnac)⁺ is a mixture of spins (⟨S²⟩ is 0.91, against 0.75 for a pure doublet), which makes B2GP-PLYP-D3(BJ) less sure.", "ωB97M-V": 7.1, "PBE0-D3(BJ)": 7.25, "r²SCAN-D4": 7.58, "B2GP-PLYP-D3(BJ)": 7.5}, {"member": "e⁻ + Cu(nacnac)(CNMe) → Cu(nacnac)⁺ + CNMe + 2 e⁻ (L = CNMe, methyl isocyanide)", "note": "In the reference determinant of B2GP-PLYP-D3(BJ), Cu(nacnac)⁺ is a mixture of spins (⟨S²⟩ is 0.91, against 0.75 for a pure doublet), which makes B2GP-PLYP-D3(BJ) less sure.", "ωB97M-V": 8.01, "PBE0-D3(BJ)": 8.17, "r²SCAN-D4": 8.5, "B2GP-PLYP-D3(BJ)": 8.48}, {"member": "e⁻ + Cu(nacnac)(PF3) → Cu(nacnac)⁺ + PF3 + 2 e⁻ (L = PF3, trifluorophosphine)", "note": "In the reference determinant of B2GP-PLYP-D3(BJ), Cu(nacnac)⁺ is a mixture of spins (⟨S²⟩ is 0.91, against 0.75 for a pure doublet), which makes B2GP-PLYP-D3(BJ) less sure.", "ωB97M-V": 7.83, "PBE0-D3(BJ)": 7.94, "r²SCAN-D4": 8.27, "B2GP-PLYP-D3(BJ)": 8.31}, {"member": "e⁻ + Cu(nacnac)(PH3) → Cu(nacnac)⁺ + PH3 + 2 e⁻ (L = PH3, phosphine)", "note": "In the reference determinant of B2GP-PLYP-D3(BJ), Cu(nacnac)⁺ is a mixture of spins (⟨S²⟩ is 0.91, against 0.75 for a pure doublet), which makes B2GP-PLYP-D3(BJ) less sure.", "ωB97M-V": 7.68, "PBE0-D3(BJ)": 7.77, "r²SCAN-D4": 7.99, "B2GP-PLYP-D3(BJ)": 8.08}, {"member": "e⁻ + Cu(nacnac)(NH3) → Cu(nacnac)⁺ + NH3 + 2 e⁻ (L = NH3, ammine)", "note": "In the reference determinant of B2GP-PLYP-D3(BJ), Cu(nacnac)⁺ is a mixture of spins (⟨S²⟩ is 0.91, against 0.75 for a pure doublet), which makes B2GP-PLYP-D3(BJ) less sure.", "ωB97M-V": 7.38, "PBE0-D3(BJ)": 7.36, "r²SCAN-D4": 7.44, "B2GP-PLYP-D3(BJ)": 7.58}, {"member": "e⁻ + Cu(nacnac)(NCMe) → Cu(nacnac)⁺ + MeCN + 2 e⁻ (L = NCMe, acetonitrile)", "note": "Cu(nacnac)(NCMe) has 1 further Cu–C contact at a bonding distance (1.99 Å). In the reference determinant of B2GP-PLYP-D3(BJ), Cu(nacnac)⁺ is a mixture of spins (⟨S²⟩ is 0.91, against 0.75 for a pure doublet), which makes B2GP-PLYP-D3(BJ) less sure.", "ωB97M-V": 7.48, "PBE0-D3(BJ)": 7.6, "r²SCAN-D4": 7.95, "B2GP-PLYP-D3(BJ)": 7.91}, {"member": "e⁻ + Cu(nacnac)(OH2) → Cu(nacnac)⁺ + H2O + 2 e⁻ (L = OH2, aqua)", "note": "In the reference determinant of B2GP-PLYP-D3(BJ), Cu(nacnac)⁺ is a mixture of spins (⟨S²⟩ is 0.91, against 0.75 for a pure doublet), which makes B2GP-PLYP-D3(BJ) less sure.", "ωB97M-V": 6.97, "PBE0-D3(BJ)": 6.92, "r²SCAN-D4": 7.0, "B2GP-PLYP-D3(BJ)": 7.13}, {"member": "e⁻ + Cu(nacnac)(SMe2) → Cu(nacnac)⁺ + Me2S + 2 e⁻ (L = SMe2, dimethyl sulfide)", "note": "In the reference determinant of B2GP-PLYP-D3(BJ), Cu(nacnac)⁺ is a mixture of spins (⟨S²⟩ is 0.91, against 0.75 for a pure doublet), which makes B2GP-PLYP-D3(BJ) less sure.", "ωB97M-V": 7.59, "PBE0-D3(BJ)": 7.64, "r²SCAN-D4": 7.82, "B2GP-PLYP-D3(BJ)": 7.9}], "agreement": {"margin": 0.05, "all methods": {"on_each_member's_sign": {"agree": 10, "disagree": 0}, "on_each_pair's_order": {"agree": 38, "disagree": 3, "too_close_to_tell": 4}}, "PBE0-D3(BJ) against ωB97M-V": {"on_each_member's_sign": {"agree": 10, "disagree": 0}, "on_each_pair's_order": {"agree": 42, "disagree": 0, "too_close_to_tell": 3}, "mean_difference": 0.093, "mean_absolute_difference_as_percent_of_the_mean_size": 1.4, "mean_absolute_difference_in_changes_between_members_as_percent_of_their_mean_size": 22.4}, "r²SCAN-D4 against ωB97M-V": {"on_each_member's_sign": {"agree": 10, "disagree": 0}, "on_each_pair's_order": {"agree": 39, "disagree": 3, "too_close_to_tell": 3}, "mean_difference": 0.357, "mean_absolute_difference_as_percent_of_the_mean_size": 4.7, "mean_absolute_difference_in_changes_between_members_as_percent_of_their_mean_size": 54.2}, "B2GP-PLYP-D3(BJ) against ωB97M-V": {"on_each_member's_sign": {"agree": 10, "disagree": 0}, "on_each_pair's_order": {"agree": 41, "disagree": 1, "too_close_to_tell": 3}, "mean_difference": 0.383, "mean_absolute_difference_as_percent_of_the_mean_size": 5.1, "mean_absolute_difference_in_changes_between_members_as_percent_of_their_mean_size": 34.6}}}, {"quantity": "the threshold at 0 K of dissociative attachment, with the electron on what is lost, in eV", "methods_and_checks": ["A threshold is the least energy that an electron has to bring for the parts at rest, with no barrier or resonance calculated, and a negative one means that the step gives out energy. Single points in PySCF, in a triple-zeta basis with diffuse functions (quadruple zeta for CCSD(T)), on ωB97X-D3(BJ) structures, with a shared spin–orbit shift and, unless the value is vertical, zero-point energy. A member may never have been made. Each ion has the lowest form that any start reached. Other isomers weren't searched for, and may lie lower. Thresholds of attachment aren't checked against measurements."], "members": [{"member": "e⁻ + Cu(nacnac)(CNMe) → Cu(nacnac) + CNMe⁻ (as loosely held pieces) (L = CNMe, methyl isocyanide)", "note": "CNMe⁻ has 1 stretched or broken N–C bond (3.40 Å). Without the long bond, its pieces are CN (Hirshfeld charge -0.92) and CH3 (Hirshfeld charge -0.08). So this value isn't comparable with an intact ion's.", "ωB97M-V": 1.59, "PBE0-D3(BJ)": 1.86, "r²SCAN-D4": 1.94, "B2GP-PLYP-D3(BJ)": 1.79}, {"member": "e⁻ + Cu(nacnac)(PF3) → Cu(nacnac) + PF3⁻ (L = PF3, trifluorophosphine)", "ωB97M-V": 1.54, "PBE0-D3(BJ)": 1.53, "r²SCAN-D4": 1.78, "B2GP-PLYP-D3(BJ)": 1.78}], "agreement": {"margin": 0.05, "all methods": {"on_each_member's_sign": {"agree": 2, "disagree": 0}, "on_each_pair's_order": {"agree": 0, "disagree": 0, "too_close_to_tell": 1}}, "PBE0-D3(BJ) against ωB97M-V": {"on_each_member's_sign": {"agree": 2, "disagree": 0}, "on_each_pair's_order": {"agree": 0, "disagree": 0, "too_close_to_tell": 1}, "mean_difference": 0.13, "mean_absolute_difference_as_percent_of_the_mean_size": 8.9, "mean_absolute_difference_in_changes_between_members_as_percent_of_their_mean_size": 560.0}, "r²SCAN-D4 against ωB97M-V": {"on_each_member's_sign": {"agree": 2, "disagree": 0}, "on_each_pair's_order": {"agree": 0, "disagree": 0, "too_close_to_tell": 1}, "mean_difference": 0.295, "mean_absolute_difference_as_percent_of_the_mean_size": 18.8, "mean_absolute_difference_in_changes_between_members_as_percent_of_their_mean_size": 220.0}, "B2GP-PLYP-D3(BJ) against ωB97M-V": {"on_each_member's_sign": {"agree": 2, "disagree": 0}, "on_each_pair's_order": {"agree": 0, "disagree": 0, "too_close_to_tell": 1}, "mean_difference": 0.22, "mean_absolute_difference_as_percent_of_the_mean_size": 14.1, "mean_absolute_difference_in_changes_between_members_as_percent_of_their_mean_size": 80.0}}}]}